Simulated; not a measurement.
{"formula": "Sn3TeSe8", "space_group": "R-3m", "property": "point defect", "of": {"defect": "interstitial H"}, "method": {"name": "r²SCAN+rVV10 supercell at one k-point, searched from several starting structures in PBEsol, corrected for its size, and set against HSE06's band edges", "program": "VASP 6.6.1, with our DFT code for the band edges and the permittivity, and pydefect 0.10.1 for the correction", "known_error": "Hydrogen's levels were 0.07 eV from measured ones on average in eight semiconductors; formation energies were 0.5 eV off for Schottky and Frenkel pairs, nearly all in halides, and a like calculation of neutral oxygen vacancies was 0.8 eV off; those tests had no host whose gap r²SCAN closes."}, "notes": ["Charges from +1 to −1 were calculated, in a supercell of 48 atoms whose images lie 10.9 Å apart. There, at one mean-value k-point, away from Γ, VASP relaxed eleven defect structures with PBEsol, and then, with r²SCAN+rVV10, the best at each charge that the defect held. A relaxation stops, often at its first step in the second functional, once it is predicted to gain under 4 meV more in the first or 8 meV in the second, and that gain is counted. One that runs out of steps may have up to 50 meV left. The size correction (after Kumagai and Oba) uses a static permittivity of 7 to 35 by axis, from our DFT code's perturbation theory with r²SCAN. That functional gives this crystal next to no gap, so the permittivity is a rough one, from a coarse k-mesh that avoids the points of high symmetry.", "H₂ is taken as no richer than at 1000 K and 1 bar, and all else is at 0 K."], "caution": "Some of these results are doubtful; see the notes after them.", "structure": {"cell": {"a": 7.705, "c": 18.905}, "sites": [["Sn", "9d", 0.5, 0, 0.5], ["Te", "3b", 0, 0, 0.5], ["Se", "6c", 0, 0, 0.2492], ["Se", "18h", 0.1618, 0.8382, 0.0815]], "relaxed_in": "r²SCAN+rVV10", "starting_structure": "a calculated one from the Alexandria database"}, "values": {"host_band_gap_eV": 0.3, "stable_charges": [1, 0], "transition_levels": [{"charges": "+1/0", "above_valence_band_eV": 0.29, "below_conduction_band_eV": 0.01, "kind": "shallow donor"}], "formation_energy_with_fermi_level_at_valence_band_top_eV": {"+1": 0.8, "0": 1.1}, "formation_energy_with_fermi_level_in_mid_gap_eV": 0.95, "growth_for_these_energies": {"favours_the_defect": "most", "chemical_potentials_from_elements_at_0_K_eV": {"H": -0.71}, "in_equilibrium_with": ["H₂ gas at 1000 K and 1 bar"]}}, "ground_state": {"method": "r²SCAN+rVV10", "program": "our DFT code", "energy_above_hull_meV_per_atom": 14, "magnetic_order": "none"}, "notes_on_the_results": {"notes": ["Aligned by the mean electrostatic potential, HSE06's valence-band top lies 0.13 eV below r²SCAN+rVV10's, and its conduction-band bottom 0.17 eV above r²SCAN+rVV10's, whose gap is 0.01 eV with the supercell's settings. Since its bands meet or nearly do, r²SCAN+rVV10's edges needn't be the same states as HSE06's, so whatever rests on them is rough. Spin–orbit coupling is left out, and may narrow that gap by up to a few tenths of an eV. Unless it is said below, a deep level stays put while those edges move, so its depth changes by that edge's shift.", "The level (+1/0) is shallow: no deeper state of its electron was found by a search that began in PBEsol, and a hydrogen-like model with a calculated band mass of 0.37 free-electron masses binds it by roughly 0.012 eV.", "At a charge of +1, it has 1 Se at 1.50 Å.", "With the Fermi level at the valence-band top, the formation energy is 2.24 eV at a charge of −1. By these runs that charge is never stable, and in a larger cell the defect may not keep it.", "Only its likeliest places were calculated, so a lower one may have been missed. With so narrow a gap in r²SCAN the bands are far from parabolic, so the band mass is rough, and so is a shallow level's depth. Only the nearest neighbours are listed, so longer bonds may be left out.", "The remaining notes are on the crystal's structure and ground state.", "The crystal's relaxation began in space group C2/m with 12 atoms in the primitive cell, and ended within 0.03 Å of the higher symmetry of space group R-3m.", "The ground state's bands, in r²SCAN+rVV10, touch or overlap only slightly, and that functional can close a real gap."]}, "run_times": {"this_property": ["Our DFT code, r²SCAN single point, 2 runs (12 atoms): 13 s (3×3×3 k-mesh) and 33 s (5×5×5 k-mesh) on 4 vCPUs (Intel Xeon).", "Our DFT code, r²SCAN single point (12 atoms, 300 k-points): 24 s on 16 vCPUs (Intel Xeon).", "Our DFT code, r²SCAN single point with band energies, 3 runs (12 atoms, 5×5×5 k-mesh): from 11 s (bands at 30 k-points) to 26 s (bands at 240 k-points) on 16 vCPUs (Intel Xeon), summing to 50 s.", "Our DFT code, r²SCAN single point with band energies (12 atoms, 4×4×4 k-mesh, bands at 4 k-points): 20 s on 4 vCPUs (Intel Xeon).", "Our DFT code, HSE06 single point with band energies (12 atoms, 48 k-points, bands at 2 k-points): 3.5 min on 16 vCPUs (Intel Xeon).", "Our DFT code, r²SCAN DFPT permittivity and Born charges with their ground state (12 atoms, 3×3×3 k-mesh): 4.4 min on 16 vCPUs (Intel Xeon).", "Our DFT code, r²SCAN DFPT Γ-point phonons with their ground state (12 atoms, 3×3×3 k-mesh): 14 min on 16 vCPUs (Intel Xeon).", "pydefect, finite-size charge corrections, 11 runs: 2 to 4 s each on 4 vCPUs (Intel Xeon), summing to 27 s.", "Its runs, timed or not, include those on the perfect crystal, and any on an element, but not those behind its hull of competing phases."]}}